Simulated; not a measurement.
{"formula": "Sr3Te2S", "space_group": "P-3m1", "property": "spin–orbit splittings at the band edges", "method": {"name": "r²SCAN with spin–orbit coupling", "program": "dft", "known_error": "In our tests on 11 semiconductors with no atom heavier than tellurium, r²SCAN's split-off energies were typically 5% under the measured ones (in Carrier and Wei, arXiv:cond-mat/0403409), while its gaps are usually too narrow, and its spin splittings have had only one test against measurement (Sakano et al., arXiv:1205.3005)."}, "notes": ["The bands, and so the gap, were made self-consistent with spin–orbit coupling, with no atom moved.", "The crystal has an inversion, which with time reversal keeps every level twofold, so no band's spins are split.", "The remaining notes are on the crystal's structure and ground state.", "The gap in r²SCAN+rVV10 is typically 20 to 30% too narrow, by our tests.", "With spin–orbit coupling a gap in r²SCAN+rVV10 is usually too narrow, so it needn't be nearer the real one than the gap without."], "caution": "Some of these results are doubtful; see the notes after them.", "values": {"r²SCAN_gap_without_the_coupling_eV": 2.04, "r²SCAN_gap_with_the_coupling_eV": 1.79, "valence_top_at": "Γ", "conduction_bottom_at": "M", "valence_spin_splitting_meV": 0, "valence_spin_splitting_coefficient_α_eV_Å": 0, "conduction_spin_splitting_meV": 0, "conduction_spin_splitting_coefficient_α_eV_Å": 0}, "structure": {"cell": {"a": 4.55, "c": 11.216}, "sites": [["Sr", "1a", 0, 0, 0], ["Sr", "2d", "1/3", "2/3", 0.3537], ["Te", "2d", "1/3", "2/3", 0.8233], ["S", "1b", 0, 0, 0.5]], "relaxed_in": "r²SCAN+rVV10", "starting_structure": "a calculated one from the Open Quantum Materials Database"}, "ground_state": {"method": "r²SCAN+rVV10", "program": "dft", "energy_above_hull_meV_per_atom": 37, "magnetic_order": "none"}, "notes_on_the_results": {"notes": ["Without the coupling, the valence edge at Γ has three levels within 351 meV. With it, the second pair of levels there lies 240 meV lower than the first, and the third 708 meV lower. The closest fit to one threefold level has a split-off energy of 504 meV. That doesn't count as a value, since levels so far apart may be unrelated, and fit by chance.", "Without the coupling, the conduction edge isn't a threefold level that lies clear of the other bands, so it gets no split-off energy."]}, "run_times": {"this_property": ["r²SCAN single point, 2 runs (6 atoms): 7 s (50 k-points) and 9 s (243 k-points) on 4 vCPUs (AMD EPYC).", "r²SCAN single point with band energies, 2 runs (6 atoms, 50 k-points): 8 s (bands at 20 k-points) and 10 s (bands at 52 k-points) on 4 vCPUs (AMD EPYC).", "r²SCAN+SOC single point with band energies (6 atoms, 50 k-points, with a search for the band edges over many further k-points): 7 s on 16 vCPUs (AMD EPYC).", "Together these used 4.1 vCPU-minutes."]}}